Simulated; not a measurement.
{"formula": "Zr3Cu4Sn4", "space_group": "I-42m", "property": "electric field gradients and quadrupole couplings", "method": {"name": "r²SCAN", "program": "dft", "known_error": "In our tests on 74 crystals, 83 quadrupole couplings of various elements lay typically 10% from the measured ones, and within 25% four times in five, though small ones can be far off."}, "notes": ["The gradients are for atoms at rest. Vzz is the tensor's principal value of largest size. A coupling is the size of eQVzz/h, for the isotope's tabulated quadrupole moment Q (Stone, IAEA, INDC(NDS)-0833, 2021). A site's number counts its element's sites in the structure's order.", "Spin–orbit coupling is left out, which can move the gradients at and beside Sn. In our tests it moved some heavy elements' by next to nothing, and Bi's in Bi₂Se₃ by over half."], "caution": "Some of these results are doubtful; see the notes after them.", "values": {"sites": {"Zr1": {"Vzz_1e21_V_per_m2": 1.62, "asymmetry": 0.0, "isotope": "91Zr", "quadrupole_coupling_size_MHz": 6.9, "highest_NQR_line_MHz": 2.07}, "Zr2": {"Vzz_1e21_V_per_m2": -1.4, "asymmetry": 0.0, "isotope": "91Zr", "quadrupole_coupling_size_MHz": 5.97, "highest_NQR_line_MHz": 1.79}, "Cu": {"Vzz_1e21_V_per_m2": 0.66, "asymmetry": 0.86, "Vzz_axis": "at 16° to its shortest bond (to Sn)", "isotope": "63Cu", "quadrupole_coupling_size_MHz": 3.49, "highest_NQR_line_MHz": 1.95}, "Sn1": {"Vzz_1e21_V_per_m2": 15.7, "asymmetry": 0.0}, "Sn2": {"Vzz_1e21_V_per_m2": -9.96, "asymmetry": 0.82}}}, "structure": {"cell": {"a": 6.153, "c": 12.29}, "sites": [["Zr", "2a", 0, 0, 0], ["Zr", "4d", 0, 0.5, 0.25], ["Cu", "8i", 0.2528, 0.2528, 0.3753], ["Sn", "4c", 0, 0.5, 0], ["Sn", "4e", 0, 0, 0.2593]], "relaxed_in": "r²SCAN", "starting_structure": "a calculated one from the Open Quantum Materials Database"}, "ground_state": {"method": "r²SCAN", "program": "dft", "energy_above_hull_meV_per_atom": 39, "magnetic_order": "none"}, "notes_on_the_results": {"notes": ["By Löwdin's projections, Cu's d orbitals hold 9.65 electrons, and dxy + dx²−y² − (dxz + dyz)/2 − dz² is 0.00, with z along the axis of Vzz. These counts move charge from anions to cations, so they compare only between sites with like neighbours, and to about 0.03 electron. A positive imbalance makes Vzz more positive, but uneven p orbitals, which aren't counted, often outweigh it.", "At Zr1, Zr2, Sn1 and Sn2, a coarser mesh of k-points may change the gradient by up to a quarter, or by 0.04 × 10²¹ V/m² where it is small.", "Where the asymmetry is near 1, Vzz's sign and axis say little.", "The remaining notes are on the crystal's structure and ground state.", "The ground state's bands, in r²SCAN, touch or overlap only slightly, and that functional can close a real gap."]}, "run_times": {"this_property": ["r²SCAN single point with electric field gradients (11 atoms, 864 k-points): 36 s on 16 vCPUs (Intel Xeon).", "r²SCAN single point with electric field gradients (11 atoms, 392 k-points): 68 s on 4 vCPUs (Intel Xeon).", "r²SCAN single point (11 atoms, 392 k-points): 74 s on 4 vCPUs (Intel Xeon).", "Together these used 19 vCPU-minutes."]}}